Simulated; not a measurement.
{"property": "the formation energy and dipole of a step, from a vicinal face", "crystal": "fcc Al", "terrace": "(111)", "step": "the A step (close-packed, with a square microfacet)", "vicinal_face": "(557)", "PBEsol_sizes_ang": {"terraces' width": 13.94, "step's period": 2.84, "step's height": 2.32}, "series": ["The A step (close-packed, with a square microfacet) on Al(111), by the terraces' width", "The A step (close-packed, with a square microfacet) between (111) terraces, on the (557) faces of fcc crystals, by the crystal"], "method": "Plane-wave PAW DFT in VASP 6.6.1, in r²SCAN+rVV10, PBEsol, RPBE and LDA, with the dataset Al (made for PBE), a cutoff of 400 eV and 0.6 eV of first-order Methfessel–Paxton smearing, from which the energies are extrapolated to none. In rVV10, b is 11.95. PBEsol relaxed the atoms, keeping their symmetry, until no force passed 0.009 eV/Å, with rough real-space projectors and 69 k-points in the whole zone. Each method's energy is a single point on that structure, stretched to the method's own bulk lattice, on 192 k-points in PBEsol and as dense a mesh in the others. Each slab's energy includes a small correction for the truncation of its Ewald sum. The runs have no spin. There is no spin–orbit, zero-point or thermal term. No reconstruction was tried, though some real faces and edges have one.", "definitions": "A vicinal face is a regular staircase of terraces and steps, each one layer high. The step's energy is the face's energy less that of its terraces, for each period or length of step, so it includes the steps' interaction at this spacing. The terraces' part is read from a straight line through the energies of relaxed flat slabs of 6 to 16 layers, whose single points have 1521 k-points, at as many Al atoms for the area projected on the terrace. That fit, and the mean that gives the terrace's work function, weight the thicker slabs more. The dipole is the fall in the work function from the flat terrace's, times the face's area for each period of step and the vacuum's permittivity, and is positive with its positive end outward. Each slab was cut from the bulk crystal with a centre of inversion, so that its two faces are alike, and no atom is held. Lengths are in Å, and atoms are listed from the outermost in. Neighbours are those within 3.41 Å as cut. An atom's move and the mean change in its distances to them are from the slab as cut.", "known_errors": "This method missed our check against 13 measured step energies, some of which are free energies at high temperature. r²SCAN+rVV10's median error was 17% (PBEsol 11%, LDA 14%, RPBE 41%), within our mark of 20%, but only 61% of clearly different pairs came in the right order, where we asked for 80%. Its eight values on Cu, Ag, Pt and Pb were all within 20%, and two on TiN(100) within 31%. On Nb(110) it was five times the measured value, whose surface probably held oxygen. Its dipoles were 28% under the measured one on Cu(111), and 76% under on Pt(111). In PBEsol tests, steps' energies on Cu(111), Cu(100), Ru(0001), Mo(110) and Ir(111) stayed within ±1.5% in slabs 16 to 24 Å thick. Al's were up to 17% higher at 18 Å than at 24 Å with a denser k-mesh and wider smearing, and their dipoles were up to 3.5 times as large, or of the other sign. From 24 to 36 Å, four of Al's then stayed within ±3%, though their dipoles still moved by 10 to 28%. One on Ir(110) varied by ±9% from 18 to 30 Å, one on Pb(100) by ±10% from 18 to 24 Å, and one on Pb(111) by ±13% from 18 to 36 Å. On wide terraces of Cu and Ag, a k-mesh 1.7 times as dense each way moved them by 1 to 3%. Relaxing in each method moved those on Cu, Ru, Mo and TiN(100) by at most 0.5%. None of 13 steps found a lower structure when shaken in a cell twice as long.", "step_energy_meV_per_period": {"r²SCAN+rVV10": 263, "PBEsol": 239, "RPBE": 196, "LDA": 233}, "step_energy_meV_per_ang": {"r²SCAN+rVV10": 93.5, "PBEsol": 84.1, "RPBE": 68.2, "LDA": 82.5}, "changes_in_PBEsol's_energy_per_period_in_numerical_checks": {"a slab about 18 Å thick in place of 24": "+13 meV (5%)", "a k-mesh about 1.25 times as coarse each way": "-1 meV (0%)", "the two flat slabs of the nearest thicknesses in place of the line through all": "-4 meV (2%)"}, "vicinal_face's_surface_energy_J_per_m2": {"r²SCAN+rVV10": 1.183, "PBEsol": 1.048, "RPBE": 0.812, "LDA": 1.055}, "vicinal_face's_work_function_eV": {"r²SCAN+rVV10": 4.19, "PBEsol": 4.14, "RPBE": 4.02, "LDA": 4.25}, "change_in_PBEsol's_dipole_on_the_thinner_slab": "-0.022 debye (57%)", "in_PBEsol": {"missing_neighbours_per_period_beyond_the_terraces'": 2.0, "estimate_from_the_terrace's_energy_and_square_roots_of_neighbour_counts_meV_per_period": 315, "fall_in_the_step's_energy_by_relaxation_meV_per_period": 32, "slab": {"face": "(557)", "atoms": {"Al": 59}, "thickness_in_the_terrace's_layers": 10.4, "cell_ang": [[2.84, 0.0, 0.0], [1.42, 14.128, 0.0], [0.0, 0.0, 35.4]], "upper_face's_atoms_that_lack_neighbours": ["Al at 1.42 13.76 29.33; 7 neighbours; moved by +0.00 -0.08 -0.08; bonds -0.9%", "Al at 2.84 11.38 28.94; 9 neighbours; moved by +0.00 -0.04 -0.06; bonds -0.5%", "Al at 1.42 8.98 28.57; 9 neighbours; moved by +0.00 -0.01 -0.03; bonds -0.2%", "Al at 2.84 6.58 28.21; 9 neighbours; moved by +0.00 +0.02 +0.01; bonds -0.2%", "Al at 1.42 4.18 27.83; 9 neighbours; moved by +0.00 +0.04 +0.04; bonds -0.2%", "Al at 2.84 1.76 27.53; 10 neighbours; moved by +0.00 +0.05 +0.14; bonds +1.0%"]}}, "terrace's_surface_energy_J_per_m2": {"r²SCAN+rVV10": 1.091, "PBEsol": 0.966, "RPBE": 0.746, "LDA": 0.974}, "terrace's_work_function_eV": {"r²SCAN+rVV10": 4.14, "PBEsol": 4.1, "RPBE": 3.98, "LDA": 4.21}, "bulk_lattices_ang": {"r²SCAN+rVV10": {"a": 3.983}, "PBEsol": {"a": 4.016}, "RPBE": {"a": 4.061}, "LDA": {"a": 3.99}}, "doubts": ["Some of these results are doubtful; see the notes after them."], "notes_on_the_results": {"doubts": ["The thinner slab moves PBEsol's dipole of -0.038 debye by 0.022, so the dipoles are only rough."]}, "run_times": ["r²SCAN+rVV10 fit of a bulk lattice, in VASP (1 atoms): 88 s on 16 vCPUs (AMD EPYC).", "PBEsol fit of a bulk lattice, in VASP (1 atoms): 15 s on 16 vCPUs (AMD EPYC).", "RPBE fit of a bulk lattice, in VASP (1 atoms): 16 s on 16 vCPUs (Intel Xeon).", "LDA fit of a bulk lattice, in VASP (1 atoms): 16 s on 16 vCPUs (AMD EPYC).", "PBEsol relaxation of a slab, in VASP, 2 runs (44 to 59 atoms): 339 to 439 s each on 32 vCPUs (AMD EPYC).", "r²SCAN+rVV10 single point of a slab, in VASP (59 atoms): 3,571 s on 32 vCPUs (AMD EPYC).", "PBEsol relaxation of a slab, in VASP, 11 runs (6 to 16 atoms): 80 to 439 s each on 16 vCPUs (AMD EPYC, Intel Xeon).", "r²SCAN+rVV10 single point of a slab, in VASP, 13 runs (6 to 16 atoms): 150 to 784 s each on 16 vCPUs (AMD EPYC, Intel Xeon).", "PBEsol single point of a slab, in VASP, 3 runs (44 to 59 atoms): 701 to 1,673 s each on 32 vCPUs (AMD EPYC, Intel Xeon).", "PBEsol single point of a slab, in VASP, 11 runs (6 to 16 atoms): 47 to 409 s each on 16 vCPUs (AMD EPYC, Intel Xeon).", "RPBE single point of a slab, in VASP (59 atoms): 1,299 s on 32 vCPUs (AMD EPYC).", "RPBE single point of a slab, in VASP, 12 runs (6 to 16 atoms): 39 to 521 s each on 16 vCPUs (AMD EPYC, Intel Xeon).", "LDA single point of a slab, in VASP (59 atoms): 1,093 s on 32 vCPUs (AMD EPYC).", "LDA single point of a slab, in VASP, 11 runs (6 to 16 atoms): 32 to 295 s each on 16 vCPUs (AMD EPYC, Intel Xeon)."]}